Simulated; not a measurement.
{"formula": "CaMgSn6", "space_group": "P4/mmm", "property": "relaxed structure and formation energy", "method": {"name": "r²SCAN", "program": "dft", "known_error": "On alloys and other crystals with few anions or none in our tests, it missed measured formation enthalpies by 0.05 eV per atom and volumes by 1.5% on average. Its competing phases and elements may have used any of our builds. Put on one zero, their energies agreed within 0.13 meV per atom in nine of ten, but about one magnetic run in fifty ended in another state."}, "notes": ["A learned potential took the relaxation's first steps, and DFT finished it. No distortion of lower symmetry was looked for, except any that an order of spins or orbitals brings, so the crystal may be unstable against one.", "The values with spin–orbit coupling rest on a further run, with no atom moved. All the others leave it out.", "The hull is built from a list of measured and predicted phases of these elements, in the same method. Most of those were relaxed by a learned potential and then loosely by DFT, which in a few left the potential's cell as it was.", "The states at the Fermi level are averaged over about 0.1 eV.", "A label such as Sn1 counts that element's sites, in the structure's order.", "The formation energy is relative to fcc Ca, hcp Mg and grey Sn.", "Our list of phases has no other structure of this formula, so none was compared.", "r²SCAN puts grey tin, the reference for Sn, about 0.1 eV per atom too far below white tin, the metal (against the real difference in Mehl et al., arXiv:2010.07168). So a metal's formation energy can be about 0.1 eV too high for each Sn atom, as our fit to measured intermetallics also finds, with a wide scatter. That changes its energy above the hull only where elemental Sn is a competing phase."], "structure": {"cell": {"a": 4.71, "c": 9.423}, "sites": [["Ca", "1a", 0, 0, 0], ["Mg", "1b", 0, 0, 0.5], ["Sn", "1c", 0.5, 0.5, 0], ["Sn", "1d", 0.5, 0.5, 0.5], ["Sn", "4i", 0, 0.5, 0.2586]], "relaxed_in": "r²SCAN", "before_relaxation": {"source": "a calculated one from the Alexandria database", "space_group": "P4/mmm", "cell": {"a": 4.722, "c": 9.563}, "sites": [["Ca", "1a", 0, 0, 0], ["Mg", "1b", 0, 0, 0.5], ["Sn", "1c", 0.5, 0.5, 0], ["Sn", "1d", 0.5, 0.5, 0.5], ["Sn", "4i", 0, 0.5, 0.2577]]}}, "values": {"formation_energy_eV_per_atom": -0.12, "energy_above_hull_meV_per_atom": 135, "cohesive_energy_eV_per_atom": 3.04, "band_gap_eV": 0.0, "states_at_fermi_level_per_eV_per_atom": 0.35, "unenhanced_sommerfeld_coefficient_mJ_per_K2_per_mol_of_atoms": 0.83, "density_g_per_cm3": 6.17, "volume_Å3_per_atom": 26.13, "magnetic_order": "none", "formation_energy_with_spin_orbit_eV_per_atom": -0.116, "band_gap_with_spin_orbit_eV": 0.0, "states_at_fermi_level_with_spin_orbit_per_eV_per_atom": 0.35, "dimensions_of_bonding": 3, "is_polar": false, "nearest_neighbours_Å": {"Mg–Sn": 3.27, "Sn–Sn": 3.27, "Ca–Sn": 3.33}, "neighbours": {"Ca": "12 Sn (4 at 3.33 and 8 at 3.39 Å) [cuboctahedron]", "Mg": "12 Sn (8 at 3.27 and 4 at 3.33 Å) [cuboctahedron]", "Sn1": "4 Ca at 3.33 Å and 8 Sn at 3.39 Å [cuboctahedron]", "Sn2": "8 Sn at 3.27 Å and 4 Mg at 3.33 Å", "Sn3": "2 Mg at 3.27 Å, 8 Sn (2 at 3.27, 4 at 3.33 and 2 at 3.39 Å) and 2 Ca at 3.39 Å [cuboctahedron]"}, "lowest_mixture_of_other_formulas": [{"formula": "Sn", "share_of_atoms": 0.438}, {"formula": "CaSn2", "space_group": "R-3m", "share_of_atoms": 0.375, "formation_energy_eV_per_atom": -0.548, "structure_is_by_analogy": true}, {"formula": "Mg2Sn", "space_group": "Fm-3m", "share_of_atoms": 0.188, "formation_energy_eV_per_atom": -0.26, "structure_is_from": "the Materials Project"}], "energy_above_that_mixture_meV_per_atom": 135}, "notes_on_the_results": {"notes": ["No moments survive from a start with parallel spins."]}, "run_times": {"relaxation_and_ground_state": ["The learned potential PET-MAD, first guess at the structure, which DFT may not use (8 atoms): 14 s on 4 vCPUs (Intel Xeon).", "r²SCAN single point, 3 runs (8 atoms): from 8 s (192 k-points, light settings) to 15 s (192 k-points, spin-polarised, light settings) on 4 vCPUs, summing to 36 s.", "r²SCAN relaxation (8 atoms, 192 k-points, 6 steps): 20 s on 4 vCPUs (Intel Xeon).", "r²SCAN relaxation (8 atoms, 432 k-points, 4 steps): 9 s on 16 vCPUs (AMD EPYC).", "r²SCAN single point with band energies (8 atoms, 216 k-points, bands at 121 k-points): 8 s on 16 vCPUs (AMD EPYC).", "r²SCAN single point with density of states (8 atoms, 108 k-points, 864-point k-mesh for the density of states): 13 s on 4 vCPUs (Intel Xeon).", "r²SCAN+SOC single point with density of states (8 atoms, 108 k-points, 864-point k-mesh for the density of states): 15 s on 16 vCPUs (AMD EPYC).", "Together these used 14 vCPU-minutes."]}}